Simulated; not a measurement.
{"formula": "Tl2Sc2PaS6", "space_group": "C2/m", "property": "magnetic ground state among collinear orders", "method": {"name": "r²SCAN+rVV10", "program": "dft", "known_error": "On compounds of Ce, Yb and the actinides in our tests, it told rightly whether a magnet has a net moment or is an antiferromagnet in 29 of 41, and gave moments to 30 of 43 that have no magnetic order. Its competing phases and elements may have used any of our builds. Put on one zero, their energies agreed within 0.13 meV per atom in nine of ten, but about one magnetic run in fifty ended in another state."}, "notes": ["The moments are spins alone, and a site's is that within a sphere whose radius is about 0.4 of its atom's shortest bond.", "The values with spin–orbit coupling rest on a further run, with no atom moved and the spins started along c. All the others leave it out.", "Few compounds of Pa have been made, so a missing competing phase is likelier than usual.", "A partly filled 5f shell has several states in r²SCAN, and a calculation can end in one that is up to 0.1 eV per atom above the lowest, with another gap and another ranking of the magnetic orders.", "The moments on protactinium are the spins alone, without the orbital moment, which opposes the spin and is usually as large or larger. The real moments on protactinium, and their order, may be quite different, or they may vanish.", "r²SCAN puts the filled 5f levels of protactinium too high and the empty ones too low, so the real gap may be much wider than r²SCAN's.", "The ground state's two gaps alone don't show whether spin–orbit coupling has inverted the bands.", "With spin–orbit coupling a gap in r²SCAN+rVV10 is usually too narrow, unless the bands are inverted, so it needn't be nearer the real one than the gap without."], "caution": "Some of these results are doubtful; see the notes after them.", "values": {"magnetic_order": "ferromagnetic", "kind_of_order_is_decided_in_this_method": false, "net_moment_μB_per_formula_unit": 1.0, "magnetisation_T": 0.041, "site_moments_μB": {"Pa": 0.87}, "with_spin_orbit": {"sizes_of_spin_moments_μB": {"Pa": 0.77}, "net_spin_moment_μB_per_formula_unit": 0.92}, "without_it_on_the_same_k_points": {"sizes_of_spin_moments_μB": {"Pa": 0.87}, "net_spin_moment_μB_per_formula_unit": 1.0}, "list_of_orders": [{"order": "parallel spins", "energy_meV_per_magnetic_atom": 0}, {"order": "spins opposed in none of the Pa–Pa pairs at 6.64 Å, none at 6.66 Å and all at 7.80 Å", "energy_meV_per_magnetic_atom": 0.1}, {"order": "spins opposed in all of the Pa–Pa pairs at 6.64 Å, half at 6.66 Å and none at 7.80 Å", "energy_meV_per_magnetic_atom": 5.4}, {"order": "spins opposed in all of the Pa–Pa pairs at 6.64 Å, half at 6.66 Å and half at 7.80 Å", "energy_meV_per_magnetic_atom": 5.5}]}, "structure": {"cell": {"a": 6.638, "b": 11.555, "c": 7.799, "beta": 106.33}, "sites": [["Tl", "4g", 0, 0.1646, 0], ["Sc", "4h", 0, 0.3332, 0.5], ["Pa", "2c", 0, 0, 0.5], ["S", "4i", 0.2834, 0, 0.3077], ["S", "8j", 0.2348, 0.1734, 0.6918]], "relaxed_in": "r²SCAN+rVV10", "starting_structure": "a calculated one from the Alexandria database"}, "ground_state": {"method": "r²SCAN+rVV10", "program": "dft", "energy_above_hull_meV_per_atom": 42}, "notes_on_the_results": {"notes": ["By their coarse meshes of k-points, the list's energies can be several meV off.", "The magnetic order is undecided, since the lowest states are too close to rank with confidence. One of them has opposed spins and no net moment, and the values are for another.", "This is the lowest state found from eight collinear starts. The list's distances and energies, per Pa, are from rougher runs with fewer k-points, on the structure relaxed from parallel spins. With the full k-points, and relaxed only where that promised a gain, the best other state lies 0.1 meV per Pa higher. The list leaves out further states, from +5.6 up."]}}